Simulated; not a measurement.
{"series": "The Cu–Y system: Hall coefficients", "what_changes": "the structure, and the share of Y where the formulas differ", "about": "These values are gathered from the members' own records, and the series may have further members that aren't given here. A pair of members is compared in the methods that have both. The methods disagree on it if two put it in opposite orders, each by more than any stated margin, and it's otherwise too close to tell if one is within that margin. Signs are counted likewise. A percentage is null where the mean size is within the margin. Agreement between methods doesn't show that they're right.", "quantities": [{"quantity": "the mean weak-field Hall coefficient at 295 K, for equal mean free paths, in 1e-10 m³/C", "methods_and_checks": ["Plane-wave PAW DFT, on perfect crystals at zero pressure, some of which may really be disordered, or stable only at another pressure or temperature. The main method is r²SCAN. Every method takes the main one's 0 K lattice. The transport is semiclassical, and the scattering isn't calculated: all states are assumed to have equal paths. The mean is a third of the Hall tensor's trace, and is negative for electrons. Our Hall coefficients missed their lab check, which was fixed beforehand for equal paths. In 15 nonmagnetic compounds at room temperature, two of them silicides and none an aluminide, the main method's differed from the measured ones by a median 59%, with one sign wrong, and 5 of 14 elements' signs were wrong too. For equal times the compounds' differed by 57%, with no sign wrong. With the phonons' own scattering they differed by 39%, with no sign wrong, in the 14 that gave a value. Most of the measurements are of films or were read off figures, and three doubtful ones were left out. Other studies of three of our worst misses, which we looked for only afterwards, differ from those used by up to tenfold and lie nearer to ours, so these figures may overstate our errors up to twofold."], "members": [{"member": "YCu5 (P6/mmm)", "note": "In HSE06 the program warned of a possible lower state, with a gap or unpaired spins, though true metals can get that warning too. None was searched for. In r²SCAN its ρλ differs 2.2-fold between directions, so a polycrystal's Hall coefficient can lie far from this mean.", "r²SCAN": -1.48, "PBEsol": -1.58, "LAK": -1.45, "HSE06": -1.85, "r²SCAN with spin–orbit coupling": -1.64}, {"member": "YCu (Pm-3m)", "note": "In HSE06 the program warned of a possible lower state, with a gap or unpaired spins, though true metals can get that warning too. None was searched for.", "r²SCAN": 1.19, "PBEsol": 1.38, "LAK": 1.06, "HSE06": 1.19, "r²SCAN with spin–orbit coupling": 1.18}], "agreement": {"margin": 0.05, "all methods": {"on_each_member's_sign": {"agree": 2, "disagree": 0}, "on_each_pair's_order": {"agree": 1, "disagree": 0}}, "PBEsol against r²SCAN": {"on_each_member's_sign": {"agree": 2, "disagree": 0}, "on_each_pair's_order": {"agree": 1, "disagree": 0}, "mean_difference": 0.045, "mean_absolute_difference_as_percent_of_the_mean_size": 10.9, "mean_absolute_difference_in_changes_between_members_as_percent_of_their_mean_size": 10.9}, "LAK against r²SCAN": {"on_each_member's_sign": {"agree": 2, "disagree": 0}, "on_each_pair's_order": {"agree": 1, "disagree": 0}, "mean_difference": -0.05, "mean_absolute_difference_as_percent_of_the_mean_size": 6.0, "mean_absolute_difference_in_changes_between_members_as_percent_of_their_mean_size": 6.0}, "HSE06 against r²SCAN": {"on_each_member's_sign": {"agree": 2, "disagree": 0}, "on_each_pair's_order": {"agree": 1, "disagree": 0}, "mean_difference": -0.185, "mean_absolute_difference_as_percent_of_the_mean_size": 13.9, "mean_absolute_difference_in_changes_between_members_as_percent_of_their_mean_size": 13.9}, "r²SCAN with spin–orbit coupling against r²SCAN": {"on_each_member's_sign": {"agree": 2, "disagree": 0}, "on_each_pair's_order": {"agree": 1, "disagree": 0}, "mean_difference": -0.085, "mean_absolute_difference_as_percent_of_the_mean_size": 6.4, "mean_absolute_difference_in_changes_between_members_as_percent_of_their_mean_size": 5.6}}}, {"quantity": "the mean weak-field Hall coefficient at 295 K, for equal relaxation times, in 1e-10 m³/C", "methods_and_checks": ["Plane-wave PAW DFT, on perfect crystals at zero pressure, some of which may really be disordered, or stable only at another pressure or temperature. The main method is r²SCAN. Every method takes the main one's 0 K lattice. The transport is semiclassical, and the scattering isn't calculated: all states are assumed to have equal times. The mean is a third of the Hall tensor's trace, and is negative for electrons. Our Hall coefficients missed their lab check, which was fixed beforehand for equal paths. In 15 nonmagnetic compounds at room temperature, two of them silicides and none an aluminide, the main method's differed from the measured ones by a median 59%, with one sign wrong, and 5 of 14 elements' signs were wrong too. For equal times the compounds' differed by 57%, with no sign wrong. With the phonons' own scattering they differed by 39%, with no sign wrong, in the 14 that gave a value. Most of the measurements are of films or were read off figures, and three doubtful ones were left out. Other studies of three of our worst misses, which we looked for only afterwards, differ from those used by up to tenfold and lie nearer to ours, so these figures may overstate our errors up to twofold."], "members": [{"member": "YCu5 (P6/mmm)", "note": "In HSE06 the program warned of a possible lower state, with a gap or unpaired spins, though true metals can get that warning too. None was searched for. In r²SCAN its ρλ differs 2.2-fold between directions, so a polycrystal's Hall coefficient can lie far from this mean.", "r²SCAN": -2.07, "PBEsol": -2.11, "LAK": -2.05, "HSE06": -2.39, "r²SCAN with spin–orbit coupling": -1.99}, {"member": "YCu (Pm-3m)", "note": "In HSE06 the program warned of a possible lower state, with a gap or unpaired spins, though true metals can get that warning too. None was searched for.", "r²SCAN": 0.982, "PBEsol": 1.35, "LAK": 0.776, "HSE06": 1.06, "r²SCAN with spin–orbit coupling": 0.947}], "agreement": {"margin": 0.05, "all methods": {"on_each_member's_sign": {"agree": 2, "disagree": 0}, "on_each_pair's_order": {"agree": 1, "disagree": 0}}, "PBEsol against r²SCAN": {"on_each_member's_sign": {"agree": 2, "disagree": 0}, "on_each_pair's_order": {"agree": 1, "disagree": 0}, "mean_difference": 0.164, "mean_absolute_difference_as_percent_of_the_mean_size": 13.4, "mean_absolute_difference_in_changes_between_members_as_percent_of_their_mean_size": 13.4}, "LAK against r²SCAN": {"on_each_member's_sign": {"agree": 2, "disagree": 0}, "on_each_pair's_order": {"agree": 1, "disagree": 0}, "mean_difference": -0.093, "mean_absolute_difference_as_percent_of_the_mean_size": 7.4, "mean_absolute_difference_in_changes_between_members_as_percent_of_their_mean_size": 7.4}, "HSE06 against r²SCAN": {"on_each_member's_sign": {"agree": 2, "disagree": 0}, "on_each_pair's_order": {"agree": 1, "disagree": 0}, "mean_difference": -0.121, "mean_absolute_difference_as_percent_of_the_mean_size": 13.0, "mean_absolute_difference_in_changes_between_members_as_percent_of_their_mean_size": 13.0}, "r²SCAN with spin–orbit coupling against r²SCAN": {"on_each_member's_sign": {"agree": 2, "disagree": 0}, "on_each_pair's_order": {"agree": 1, "disagree": 0}, "mean_difference": 0.0225, "mean_absolute_difference_as_percent_of_the_mean_size": 3.8, "mean_absolute_difference_in_changes_between_members_as_percent_of_their_mean_size": 3.8}}}, {"quantity": "the transverse magnetoresistance at 295 K, in 10 T and for a path of 10 nm, in %", "methods_and_checks": ["Plane-wave PAW DFT, on perfect crystals at zero pressure, some of which may really be disordered, or stable only at another pressure or temperature. The main method is r²SCAN. Every method takes the main one's 0 K lattice. The transport is semiclassical, and the scattering isn't calculated: all states are assumed to have equal paths. It's a mean over three axes at right angles, and has no lab check."], "members": [{"member": "YCu5 (P6/mmm)", "note": "In HSE06 the program warned of a possible lower state, with a gap or unpaired spins, though true metals can get that warning too. None was searched for.", "r²SCAN": 3.1, "PBEsol": 3.0, "LAK": 3.1, "HSE06": 2.6, "r²SCAN with spin–orbit coupling": 2.9}, {"member": "YCu (Pm-3m)", "note": "In HSE06 the program warned of a possible lower state, with a gap or unpaired spins, though true metals can get that warning too. None was searched for.", "r²SCAN": 0.33, "PBEsol": 0.29, "LAK": 0.38, "HSE06": 0.36, "r²SCAN with spin–orbit coupling": 0.32}], "agreement": {"margin": 0.01, "all methods": {"on_each_member's_sign": {"agree": 2, "disagree": 0}, "on_each_pair's_order": {"agree": 1, "disagree": 0}}, "PBEsol against r²SCAN": {"on_each_member's_sign": {"agree": 2, "disagree": 0}, "on_each_pair's_order": {"agree": 1, "disagree": 0}, "mean_difference": -0.07, "mean_absolute_difference_as_percent_of_the_mean_size": 4.1, "mean_absolute_difference_in_changes_between_members_as_percent_of_their_mean_size": 2.2}, "LAK against r²SCAN": {"on_each_member's_sign": {"agree": 2, "disagree": 0}, "on_each_pair's_order": {"agree": 1, "disagree": 0}, "mean_difference": 0.025, "mean_absolute_difference_as_percent_of_the_mean_size": 1.5, "mean_absolute_difference_in_changes_between_members_as_percent_of_their_mean_size": 1.8}, "HSE06 against r²SCAN": {"on_each_member's_sign": {"agree": 2, "disagree": 0}, "on_each_pair's_order": {"agree": 1, "disagree": 0}, "mean_difference": -0.235, "mean_absolute_difference_as_percent_of_the_mean_size": 15.5, "mean_absolute_difference_in_changes_between_members_as_percent_of_their_mean_size": 19.1}, "r²SCAN with spin–orbit coupling against r²SCAN": {"on_each_member's_sign": {"agree": 2, "disagree": 0}, "on_each_pair's_order": {"agree": 1, "disagree": 0}, "mean_difference": -0.105, "mean_absolute_difference_as_percent_of_the_mean_size": 6.1, "mean_absolute_difference_in_changes_between_members_as_percent_of_their_mean_size": 6.9}}}]}